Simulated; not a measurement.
{"material": "amorphous SiO₂/largely crystalline HfO₂ with an oxide layer of 50% Rb and 50% Tb", "family": "dipole layers between amorphous silica and largely crystalline hafnia", "design": {"dopant": "Rb", "codopant": "Tb", "share": 50}, "added_cations_1e14_per_cm2": {"Rb": 3.63, "Tb": 3.63}, "method": "Learned potentials made this structure. NEP89 quenched the two films, and PET-MAD relaxed them, and then, with every mass set to 25 u, melted the middle of the stack at 5000 K, held it at 3200 K for 4.5 ps, cooled it to 1400 K in 9 ps and then to 100 K, and relaxed it. r²SCAN in our DFT code at 500 eV (PAW, Γ point, dipole correction) then relaxed it for up to 12 steps, towards 0.12 eV/Å. Atoms tagged 0 stayed where the potentials put them, and those tagged 2 moved as one body. The undoped stacks' and crystalline oxides' values were calculated beforehand in our DFT code, with the same PAW files. A threshold shift is the vacuum step of a blank, which is the same stack with a layer of HfO₂, less this stack's. The learned potential is poor for open 4f shells, so it melted Y in place of Tb, and only the DFT relaxation tells the two apart. There Tb is trivalent, with its 4f electrons held in the core, so their levels are left out of the gap.", "check_against_measurements": "This method missed its check: for six elements, differences between mean shifts were 0.32 V off, where 0.25 was allowed and predicting no change gives 0.44. That supports a large change's direction, and not its size. The other quantities are unchecked. No measured shift was compared for Rb. No measured shift was compared for Tb.", "limits": "There is no silicon channel, gate metal or fixed charge, and the layer was put at the interface by hand. The potentials have no explicit long-range electrostatics. PET-MAD's energies favour large dipoles more than r²SCAN's do, so it probably exaggerates differences between layers. The slab's free faces can set its gap. The melt's height is fixed by an assumed volume for each oxide, which the added thickness mostly repeats.", "note": "This is one small glass. Its step scatters from glass to glass by 0.6 to 1.2 V, depending on the layer, so only the mean of many is a prediction. A state's shares are as our DFT code divides it among the atoms, and another division would give other shares.", "caution": "Some of these results are doubtful; see the notes after them.", "zero_of_the_shifts": "The blank only adds HfO₂ to HfO₂, which should shift nothing, yet its vacuum step lies 0.26 ± 0.05 V from that of the stack with no layer, for an unknown cause. So the zero of these shifts is unsure by about that much, and those from the blank were mostly more negative than the measured ones.", "threshold_shift_of_all_cells_V": {"mean": -1.155, "standard_error": 0.095, "cells": 125, "mean_from_the_stack_with_no_layer": -0.887}, "r2SCAN": {"vacuum_step_hafnia_less_silica_eV": -1.307, "slab_gap_eV": 3.551, "highest_filled_state_shares": {"O": 0.93, "Si": 0.05, "Hf": 0.0, "Rb": 0.02, "Tb": 0.0}, "lowest_empty_state_shares": {"O": 0.48, "Si": 0.0, "Hf": 0.42, "Rb": 0.03, "Tb": 0.07}, "threshold_shift_V": -0.333, "largest_force_left_eV_per_angstrom": 0.074, "dopants": {"Rb": {"effective_coordination_number": 5.7, "oxygen_bond_angstrom": 2.922, "share_of_its_oxygens_on_Si": 0.6, "share_of_its_oxygens_on_Hf": 0.55}, "Tb": {"effective_coordination_number": 5.3, "oxygen_bond_angstrom": 2.269, "share_of_its_oxygens_on_Si": 0.05, "share_of_its_oxygens_on_Hf": 0.95}}, "Si_O_Si_bridges": 44, "oxygens_on_one_Si": 8, "O_O_bonds": 0}, "HSE06_on_that_structure": {"vacuum_step_hafnia_less_silica_eV": -1.436, "slab_gap_eV": 4.644}, "structure_from_the_learned_potentials": {"cell_angstrom": [10.5, 10.5, 29.0], "elements": "O O Si O Si O Si O O O O Si O Si O O Si O O O O O O Si O O O O Si O O O Si Si Si O O Si O O Si O Si O O Si Si O O Si O Si Si O Si Si O O O O O O O O O O O Si O O Si Si O O Hf Hf O O O Hf Hf O O O O Hf Hf O Hf O Hf Hf O O O O O O O Hf Hf O O O O O O O O O Hf Hf O O O Hf Hf O O Hf O Hf O O O O Hf O Hf Hf O Hf Hf O O O O O Hf O Hf O O O Rb O O O Rb O Tb Tb O Tb O O Rb Tb Rb O", "tags": "0000110011101101010100000011000010000101101100111010111101000110010010101112212211121221222121112122111121111221121212222122211122211222121212211111111111111111", "positions_angstrom": [[2.664, 7.051, 7.306], [5.564, 3.476, 7.777], [6.219, 0.589, 6.807], [2.446, 10.055, 8.717], [5.541, 2.87, 11.158], [6.238, 10.463, 12.702], [6.163, 3.412, 6.277], [1.375, 8.033, 5.273], [0.461, 10.194, 12.781], [6.836, 6.455, 9.883], [0.075, 7.77, 11.79], [8.824, 4.387, 7.095], [5.084, 5.809, 11.904], [8.426, 2.817, 11.588], [7.292, 1.156, 7.919], [0.942, 5.507, 10.748], [5.41, 6.345, 5.783], [4.246, 7.06, 9.674], [6.736, 7.254, 5.474], [0.058, 9.828, 10.133], [0.376, 8.959, 7.524], [8.032, 5.595, 7.775], [9.531, 3.603, 8.335], [0.558, 3.048, 8.357], [3.46, 4.846, 8.356], [6.916, 9.828, 6.073], [9.74, 3.762, 11.569], [8.353, 2.215, 13.075], [0.179, 8.973, 5.926], [4.008, 6.889, 5.089], [3.392, 2.081, 8.377], [5.607, 4.732, 5.459], [0.823, 3.941, 11.165], [7.649, 8.38, 6.265], [3.836, 6.4, 8.233], [9.908, 4.815, 5.954], [5.872, 1.86, 5.81], [10.129, 9.364, 11.676], [5.21, 6.528, 7.382], [1.409, 7.752, 9.581], [8.442, 2.05, 14.708], [7.77, 8.082, 7.875], [5.501, 6.801, 10.763], [8.535, 9.301, 12.072], [9.162, 8.438, 5.627], [3.307, 0.58, 7.755], [7.978, 6.793, 8.826], [1.912, 3.611, 12.265], [9.399, 6.866, 9.606], [0.934, 4.253, 5.849], [4.502, 3.656, 10.224], [4.21, 3.451, 8.641], [7.251, 1.008, 9.557], [8.488, 1.736, 10.362], [1.068, 9.222, 8.964], [6.941, 9.508, 11.612], [0.987, 2.714, 5.227], [5.89, 1.621, 10.176], [1.383, 4.032, 7.378], [1.86, 5.415, 5.215], [4.829, 0.07, 7.503], [1.094, 3.01, 9.856], [7.177, 9.978, 10.057], [2.594, 0.757, 6.3], [7.766, 3.491, 6.295], [6.999, 3.61, 11.421], [0.278, 0.039, 5.42], [2.464, 6.873, 5.686], [5.986, 8.201, 11.52], [0.528, 1.597, 7.609], [0.288, 6.919, 10.409], [1.073, 1.298, 6.079], [4.831, 2.445, 12.555], [2.442, 6.564, 19.652], [9.041, 5.299, 19.626], [2.444, 8.674, 23.49], [0.974, 8.676, 22.097], [3.328, 0.354, 18.034], [8.945, 8.685, 21.889], [2.446, 1.672, 23.49], [8.916, 8.8, 19.743], [1.362, 10.133, 16.0], [10.069, 8.804, 18.108], [1.299, 10.425, 23.911], [9.712, 3.474, 20.182], [2.445, 5.17, 23.488], [10.362, 3.423, 22.374], [2.536, 3.065, 19.328], [7.699, 5.175, 23.474], [3.743, 6.922, 23.86], [5.108, 6.924, 22.384], [4.042, 1.764, 19.562], [3.742, 10.423, 23.865], [7.685, 7.366, 19.152], [10.191, 0.039, 20.255], [4.964, 6.793, 20.256], [8.945, 1.674, 21.892], [5.253, 10.292, 15.994], [0.977, 5.172, 22.091], [5.106, 10.424, 22.387], [3.419, 4.799, 19.823], [4.036, 8.024, 14.99], [7.752, 10.45, 19.247], [4.383, 5.085, 18.122], [3.691, 8.678, 21.904], [4.945, 2.795, 15.088], [7.333, 4.742, 18.721], [4.91, 3.46, 20.346], [5.597, 1.97, 18.262], [6.221, 8.675, 22.091], [5.109, 3.423, 22.384], [1.237, 0.73, 14.359], [9.99, 1.617, 18.087], [6.223, 1.672, 22.098], [8.111, 3.418, 15.524], [10.364, 6.924, 22.373], [3.708, 8.456, 19.776], [8.996, 6.927, 23.842], [6.552, 10.422, 23.909], [7.698, 8.675, 23.476], [8.949, 5.176, 21.889], [3.336, 3.481, 13.72], [1.298, 3.424, 23.911], [8.994, 10.427, 23.853], [3.695, 1.671, 21.904], [4.778, 10.306, 20.179], [0.975, 7.292, 18.469], [10.096, 7.063, 20.279], [7.7, 1.673, 23.48], [10.36, 10.427, 22.377], [3.743, 3.419, 23.86], [3.386, 9.485, 16.029], [9.009, 1.57, 19.703], [6.223, 5.175, 22.09], [6.554, 3.427, 23.905], [1.301, 6.921, 23.906], [10.303, 5.666, 18.157], [8.993, 3.426, 23.845], [6.064, 6.371, 18.468], [3.695, 5.17, 21.904], [5.38, 0.914, 14.277], [0.977, 1.675, 22.095], [6.554, 6.926, 23.904], [9.906, 1.398, 14.967], [7.087, 5.586, 13.621], [2.005, 2.481, 14.715], [1.867, 8.999, 19.414], [3.332, 0.174, 14.311], [0.352, 3.716, 16.465], [7.262, 1.024, 15.144], [3.849, 6.308, 16.157], [1.062, 0.125, 18.184], [3.14, 5.179, 14.552], [6.258, 3.566, 16.756], [4.883, 8.239, 18.067], [2.228, 7.638, 16.962], [2.929, 7.399, 12.594], [5.869, 10.327, 18.052], [8.913, 9.176, 15.403], [6.098, 5.895, 16.49]]}, "structure_after_r2SCAN": {"cell_angstrom": [10.5, 10.5, 29.0], "elements": "O O Si O Si O Si O O O O Si O Si O O Si O O O O O O Si O O O O Si O O O Si Si Si O O Si O O Si O Si O O Si Si O O Si O Si Si O Si Si O O O O O O O O O O O Si O O Si Si O O Hf Hf O O O Hf Hf O O O O Hf Hf O Hf O Hf Hf O O O O O O O Hf Hf O O O O O O O O O Hf Hf O O O Hf Hf O O Hf O Hf O O O O Hf O Hf Hf O Hf Hf O O O O O Hf O Hf O O O Rb O O O Rb O Tb Tb O Tb O O Rb Tb Rb O", "tags": "0000110011101101010100000011000010000101101100111010111101000110010010101112212211121221222121112122111121111221121212222122211122211222121212211111111111111111", "positions_angstrom": [[2.664, 7.051, 7.306], [5.564, 3.476, 7.777], [6.219, 0.589, 6.807], [2.446, 10.055, 8.717], [5.599, 2.915, 11.092], [6.34, 10.487, 12.659], [6.163, 3.412, 6.277], [1.375, 8.033, 5.273], [0.487, 10.205, 12.697], [6.86, 6.466, 9.886], [0.086, 7.756, 11.767], [8.824, 4.387, 7.095], [5.12, 5.789, 11.895], [8.431, 2.825, 11.499], [7.292, 1.156, 7.919], [0.962, 5.488, 10.767], [5.41, 6.345, 5.783], [4.257, 7.057, 9.676], [6.736, 7.254, 5.474], [0.046, 9.807, 10.088], [0.376, 8.959, 7.524], [8.032, 5.595, 7.775], [9.531, 3.603, 8.335], [0.558, 3.048, 8.357], [3.46, 4.846, 8.356], [6.916, 9.828, 6.073], [9.763, 3.736, 11.579], [8.21, 2.184, 12.955], [0.179, 8.973, 5.926], [4.008, 6.889, 5.089], [3.392, 2.081, 8.377], [5.607, 4.732, 5.459], [0.842, 3.912, 11.162], [7.649, 8.38, 6.265], [3.836, 6.4, 8.233], [9.908, 4.815, 5.954], [5.872, 1.86, 5.81], [10.149, 9.351, 11.629], [5.21, 6.528, 7.382], [1.431, 7.736, 9.572], [8.522, 2.205, 14.57], [7.77, 8.082, 7.875], [5.518, 6.793, 10.756], [8.559, 9.258, 12.034], [9.162, 8.438, 5.627], [3.307, 0.58, 7.755], [7.994, 6.793, 8.819], [1.913, 3.508, 12.251], [9.424, 6.839, 9.588], [0.934, 4.253, 5.849], [4.506, 3.674, 10.211], [4.21, 3.451, 8.641], [7.27, 0.996, 9.539], [8.527, 1.721, 10.304], [1.08, 9.205, 8.949], [6.974, 9.491, 11.574], [0.987, 2.714, 5.227], [5.919, 1.631, 10.148], [1.383, 4.032, 7.378], [1.86, 5.415, 5.215], [4.829, 0.07, 7.503], [1.103, 2.995, 9.848], [7.186, 9.963, 10.024], [2.594, 0.757, 6.3], [7.766, 3.491, 6.295], [7.054, 3.677, 11.264], [0.278, 0.039, 5.42], [2.464, 6.873, 5.686], [6.0, 8.201, 11.51], [0.528, 1.597, 7.609], [0.309, 6.897, 10.393], [1.073, 1.298, 6.079], [4.919, 2.49, 12.49], [2.664, 6.56, 19.267], [9.221, 5.335, 19.337], [2.617, 8.686, 23.195], [1.147, 8.688, 21.802], [3.494, 0.332, 17.758], [9.118, 8.697, 21.595], [2.619, 1.684, 23.195], [9.099, 8.819, 19.468], [1.441, 10.232, 15.726], [10.235, 8.832, 17.819], [1.472, 10.437, 23.616], [9.89, 3.496, 19.885], [2.618, 5.182, 23.193], [10.535, 3.435, 22.08], [2.723, 3.089, 19.026], [7.872, 5.187, 23.179], [3.916, 6.934, 23.565], [5.281, 6.936, 22.09], [4.208, 1.763, 19.283], [3.915, 10.435, 23.57], [7.9, 7.335, 18.948], [10.361, 0.074, 19.961], [5.138, 6.8, 19.97], [9.118, 1.686, 21.597], [5.359, 10.323, 15.724], [1.15, 5.184, 21.796], [5.279, 10.436, 22.092], [3.627, 4.804, 19.52], [4.172, 8.122, 14.708], [7.938, 10.445, 18.971], [4.644, 5.062, 17.838], [3.864, 8.69, 21.609], [5.016, 2.941, 14.959], [7.526, 4.752, 18.432], [5.09, 3.46, 20.056], [5.76, 1.975, 18.015], [6.394, 8.687, 21.796], [5.282, 3.435, 22.089], [1.355, 0.88, 14.152], [10.109, 1.636, 17.787], [6.396, 1.684, 21.803], [8.286, 3.65, 15.254], [10.537, 6.936, 22.078], [3.881, 8.467, 19.48], [9.169, 6.939, 23.548], [6.725, 10.434, 23.614], [7.871, 8.687, 23.181], [9.122, 5.188, 21.594], [3.426, 3.584, 13.654], [1.471, 3.436, 23.616], [9.167, 10.439, 23.558], [3.868, 1.683, 21.609], [4.959, 10.315, 19.886], [1.147, 7.34, 18.193], [10.318, 7.091, 19.992], [7.873, 1.685, 23.185], [10.533, 10.439, 22.082], [3.916, 3.431, 23.565], [3.483, 9.567, 15.742], [9.157, 1.593, 19.411], [6.396, 5.187, 21.795], [6.726, 3.439, 23.61], [1.474, 6.933, 23.611], [10.461, 5.736, 17.865], [9.166, 3.438, 23.55], [6.271, 6.406, 18.198], [3.868, 5.182, 21.609], [5.484, 1.057, 14.132], [1.15, 1.687, 21.8], [6.727, 6.938, 23.609], [10.006, 1.571, 14.702], [7.36, 5.775, 13.432], [2.176, 2.561, 14.715], [2.024, 9.005, 19.202], [3.44, 0.317, 14.063], [0.474, 3.8, 16.241], [7.333, 1.269, 15.202], [4.042, 6.421, 15.923], [1.212, 0.148, 17.933], [3.128, 5.296, 14.404], [6.431, 3.627, 16.556], [5.091, 8.239, 17.799], [2.41, 7.809, 16.712], [2.946, 7.529, 12.419], [6.061, 10.345, 17.758], [9.024, 9.349, 15.138], [6.303, 6.017, 16.228]]}, "notes_on_the_results": {"known_limit": "Where our DFT code holds a lanthanide's 4f shell in the core, it uses pslibrary's PAW files with an added f projector. That projector was set by agreement with VASP, so a repeat in VASP isn't wholly independent. "}, "run_times": ["melt and quench of 2 cells with the learned potential PET-MAD, 64 runs (160 atoms): 2,003 to 4,885 s each on 4 vCPUs (AMD EPYC, Intel Xeon).", "r²SCAN relaxation in our DFT code, 125 runs (160 atoms): 117 to 984 s each on 16 vCPUs (AMD EPYC, Intel Xeon).", "HSE06 single point in our DFT code, 4 runs (160 atoms): 508 to 634 s each on 16 vCPUs (AMD EPYC)."]}